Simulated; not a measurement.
{"formula": "YZnSn2", "space_group": "P4/mmm", "property": "Mössbauer parameters", "of": {"nucleus": "119Sn"}, "method": {"name": "r²SCAN", "program": "dft", "known_error": "In our tests its isomer shifts missed 27 measured ones by 0.12 mm/s on average, and its splittings were typically a quarter off, and too large for tin(II)."}, "notes": ["The parameters are for atoms at rest. Velocities are for the γ ray of 23.87 keV. The splitting has the sign of eQVzz, for the excited level's tabulated quadrupole moment Q of −132 mb (Stone, IAEA, INDC(NDS)-0833, 2021).", "The isomer shift is against CaSnO₃ or SnO₂, from the density at the nucleus by a straight line that is fitted to the measured shifts of 27 sites. How well it ranks similar crystals hasn't been tested.", "Spin–orbit coupling is left out, which can move the gradients at and beside Sn. In our tests it moved some heavy elements' by next to nothing, and Bi's in Bi₂Se₃ by over half.", "The remaining notes are on the crystal's structure and ground state.", "r²SCAN puts grey tin, the reference for Sn, about 0.1 eV per atom too far below white tin, the metal (against the real difference in Mehl et al., arXiv:2010.07168). So a metal's formation energy can be about 0.1 eV too high for each Sn atom, as our fit to measured intermetallics also finds, with a wide scatter. That changes its energy above the hull only where elemental Sn is a competing phase."], "caution": "The crystal's structure or ground state is in some doubt; see the notes after the results.", "values": {"sites": {"Sn": {"isomer_shift_mm_per_s": 2.31, "quadrupole_splitting_mm_per_s": -1.63, "Vzz_1e21_V_per_m2": 19.1, "asymmetry": 0.45, "Vzz_axis": "at right angles to c"}}}, "structure": {"cell": {"a": 4.589, "c": 4.395}, "sites": [["Y", "1a", 0, 0, 0], ["Zn", "1c", 0.5, 0.5, 0], ["Sn", "2e", 0, 0.5, 0.5]], "relaxed_in": "r²SCAN", "starting_structure": "a calculated one from the Alexandria database"}, "ground_state": {"method": "r²SCAN", "program": "dft", "energy_above_hull_meV_per_atom": 106, "magnetic_order": "none"}, "notes_on_the_results": {"notes": ["By Löwdin's projections, Sn's valence shell holds 1.50 s and 2.91 p electrons, of which the p orbital along the axis of Vzz holds 0.85 electrons, and the two across it 1.03 each on average. These counts move charge from anions to cations, so they compare only between sites with like neighbours, and to about 0.03 electron. In our tests an imbalance of under 0.2 electron followed the gradient poorly. In a few test crystals an s electron was worth about +3.6 mm/s of shift, and a p electron −0.4.", "The remaining notes are on the crystal's structure and ground state.", "Another structure of this formula, one from the Materials Project in space group P4/nmm, lies 74 meV per atom below the crystal."]}, "run_times": {"this_property": ["r²SCAN single point with electric field gradients (4 atoms, 10,404 k-points): 25 s on 16 vCPUs (Intel Xeon).", "r²SCAN single point with electric field gradients (4 atoms, 4,312 k-points): 38 s on 4 vCPUs (Intel Xeon).", "r²SCAN single point (4 atoms, 2,200 k-points): 20 s on 4 vCPUs (Intel Xeon).", "Together these used 11 vCPU-minutes."]}}